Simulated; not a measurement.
{"formula": "EuCo3O6", "space_group": "C2/m", "property": "relaxed structure and formation energy", "method": {"name": "r²SCAN+U (U = 2.3 eV on Co)", "program": "dft", "known_error": "On oxides and halides with a U in our tests, it missed measured formation enthalpies by 0.03 eV per atom and volumes by 1% on average. Its competing phases and elements may have used any of our builds. Put on one zero, their energies agreed within 0.13 meV per atom in nine of ten, but about one magnetic run in fifty ended in another state."}, "notes": ["A learned potential took the relaxation's first steps, and DFT finished it. No distortion of lower symmetry was looked for, except any that an order of spins or orbitals brings, so the crystal may be unstable against one.", "The hull is built from a list of measured and predicted phases of these elements, in the same method. Most of those were relaxed by a learned potential and then loosely by DFT, which in a few left the potential's cell as it was.", "The energies of the metals with a U, and of O₂, F₂ and Cl₂, each have a shift that is fitted to measured formation enthalpies.", "A label such as Co1 counts that element's sites, in the structure's order.", "The formation energy is relative to distorted bcc Eu (antiferromagnetic in r²SCAN), Co's fitted energy and O₂'s fitted energy.", "Our list of phases has no other structure of this formula, so none was compared.", "r²SCAN can make the volume of a compound of divalent Eu 5% too small. It also binds trivalent Eu too weakly, by about 0.6 eV for each Eu atom beyond its usual error, in our test against measurement.", "r²SCAN+U can choose the wrong magnetic order, or give one to a crystal that really has none."], "caution": "Some of these results are doubtful; see the notes after them.", "structure": {"cell": {"a": 4.886, "b": 8.444, "c": 5.65, "beta": 107.26}, "sites": [["Eu", "2a", 0, 0, 0], ["Co", "2d", 0, 0.5, 0.5], ["Co", "4h", 0, 0.1675, 0.5], ["O", "4i", 0.229, 0, 0.6849], ["O", "8j", 0.2324, 0.3345, 0.6864]], "relaxed_in": "r²SCAN+U (U = 2.3 eV on Co)", "before_relaxation": {"source": "a guess, made by putting other elements into another crystal's structure, and relaxing or resizing it with learned potentials", "space_group": "C2/m", "cell": {"a": 4.866, "b": 8.423, "c": 5.707, "beta": 106.51}, "sites": [["Eu", "2a", 0, 0, 0], ["Co", "2d", 0, 0.5, 0.5], ["Co", "4h", 0, 0.1679, 0.5], ["O", "4i", 0.2251, 0, 0.6808], ["O", "8j", 0.2282, 0.3341, 0.682]]}}, "values": {"formation_energy_eV_per_atom": -1.719, "energy_above_hull_meV_per_atom": 23, "band_gap_eV": 0.0, "states_at_fermi_level_per_eV_per_atom": 0.22, "unenhanced_sommerfeld_coefficient_mJ_per_K2_per_mol_of_atoms": 0.52, "density_g_per_cm3": 6.34, "volume_Å3_per_atom": 11.13, "magnetic_order": "ferromagnetic", "kind_of_order_is_decided_in_this_method": false, "net_moment_μB_per_formula_unit": 6.0, "dimensions_of_bonding": 3, "is_polar": false, "nearest_neighbours_Å": {"Co–O": 1.91, "Eu–O": 2.33}, "neighbours": {"Eu": "6 O (4 at 2.33 and 2 at 2.37 Å)", "Co1": "6 O at 1.91 Å [CoO₆ octahedron, angles 85 to 95°]", "Co2": "6 O (4 at 1.91 and 2 at 1.92 Å) [CoO₆ octahedron, angles 84 to 95°]", "O1": "3 Co at 1.91 Å and 1 Eu at 2.37 Å", "O2": "3 Co (2 at 1.91 and 1 at 1.92 Å) and 1 Eu at 2.33 Å"}, "shortest_distances_of_other_pairs_Å": {"Co–Co": 2.81, "Eu–Co": 3.14}, "lowest_mixture_of_other_formulas": [{"formula": "Co3O4", "space_group": "Fd-3m", "share_of_atoms": 0.7, "formation_energy_eV_per_atom": -1.309, "structure_is_from": "the Materials Project"}, {"formula": "EuO2", "space_group": "C2/m", "share_of_atoms": 0.3, "formation_energy_eV_per_atom": -2.752, "structure_is_by_analogy": true}], "energy_above_that_mixture_meV_per_atom": 23}, "notes_on_the_results": {"notes": ["The states at the Fermi level are averaged over about 0.1 eV. Its bands overlap so little that this average may be what gives it most of them, so they and the Sommerfeld coefficient are only rough.", "Through its 6 O, Eu shares edges with 6 Co, and corners with 6 Co. Through its 6 O, each Co shares edges with 2 Eu and 6 Co, and corners with 2 Eu.", "The relaxed crystal is itself among the listed phases, one built by analogy with a form of NaCo₃O₆.", "Its Eu has a moment of about 6 μB, which marks it as trivalent, or nearly so. The real trivalent ion has no moment in its ground state, since its orbital moment, which is left out here, cancels its spin. r²SCAN+U also puts its one empty majority-spin 4f level at or just above the Fermi level, which closes any real gap or makes it far too narrow.", "The magnetic order is undecided, since the states that were compared may fill their orbitals differently.", "Occupations of the d shells' natural orbitals, out of 1 for each spin, with U = 2.3 eV on Co: Co1, 0.99 × 3, 0.35, 0.32 in both spins; Co2, 0.99 × 3, 0.34, 0.33 in both spins.", "Any gap is under 0.05 eV, as the valence and conduction bands touch or nearly do. They are at most 0.04 eV apart. r²SCAN puts europium's filled 4f states too high, which often closes a gap, and then makes its magnetic order unreliable. In that functional the crystal's electrons nearly fill whole bands, so the real one may well be a semiconductor."]}, "run_times": {"relaxation_and_ground_state": ["The learned potential PET-OMat, first guess at the structure, which DFT may not use (10 atoms): 12 s on 4 vCPUs (Intel Xeon).", "r²SCAN+U single point, 24 runs (10 atoms, spin-polarised): from 21 s to 3.4 min (both of those: 180 k-points, light settings) on 4 vCPUs (Intel Xeon), summing to 29 min.", "r²SCAN+U single point, 18 runs (spin-polarised): from 14 s (20 atoms, 90 k-points, light settings) to 3.2 min (20 atoms, 400 k-points) on 16 vCPUs, summing to 11 min.", "r²SCAN+U search for the lowest filling of the orbitals, 2 runs (10 atoms, 3×3×3 k-mesh, spin-polarised, light settings): 4.5 to 10 min each on 4 vCPUs (Intel Xeon).", "r²SCAN+U relaxation, 10 runs (spin-polarised): from 26 s (20 atoms, 90 k-points, 2 steps) to 8.5 min (40 atoms, 90 k-points, 12 steps) on 16 vCPUs, summing to 34 min.", "r²SCAN+U single point with band energies, 5 runs (10 atoms, 800 k-points, spin-polarised): from 13 s (bands at 32 k-points) to 50 s (bands at 605 k-points) on 16 vCPUs, summing to 2.0 min.", "Together these used 16 vCPU-hours."]}}